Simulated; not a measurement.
{"formula": "Y6PtSe5", "space_group": "C2/m", "property": "orbital make-up of the electronic states", "method": {"name": "r²SCAN, with Löwdin's projections of the states", "program": "our DFT code", "known_error": "In our tests on 61 crystals, our DFT code and VASP agreed within 0.05 eV on a centre and 1 point on a share nine times in ten, but another choice of orbitals often changes a share by 10 to 60% of itself, and typically moves a centre by 0.1 eV, or by 0.3 for an early metal's d and 0.7 for a metal's p."}, "notes": ["Our DFT code projects the states on free atoms' orbitals, made orthogonal by Löwdin's method, and our own script averages over energy, so counts and shares are approximate.", "A shell's centre is the mean energy of the middle 80% of its filled states, over all its element's atoms, and its marks are the means around their 10% and 90% points. Its count includes its share of the bonds, so a formally empty shell has one too.", "Energies are from the Fermi level, and states are counted down to −12 eV, or −17 for Y 4d and Se 4p. A shell may have gaps between its marks, so its centre is a mean and needn't be a level. Weight in a distant band can pull a mark far out, and the centre too.", "Densities of states are of both spins, and are converged to about 5%, except beside narrow peaks and in dips. Those at the Fermi level are averaged over about 0.1 eV, so beside a steep edge they take in its tail.", "The rest of the states lies in shells that aren't named, such as most elements' outer s, or in no orbital, as between the atoms. Most metals' empty p shells aren't projected on, so their neighbours' counts and shares take in part of that weight.", "The d shell of Y is wide enough to take in part of the neighbours' states, so its weight in the filled states and at the Fermi level can be too high.", "These states are calculated without spin–orbit coupling, which would split Pt 5d and Se 4p."], "structure": {"cell": {"a": 7.13, "b": 12.326, "c": 7.107, "beta": 109.58}, "sites": [["Y", "4i", 0.2369, 0, 0.7583], ["Y", "8j", 0.2368, 0.1586, 0.2378], ["Pt", "2a", 0, 0, 0], ["Se", "2d", 0, 0.5, 0.5], ["Se", "4g", 0, 0.3343, 0], ["Se", "4h", 0, 0.1751, 0.5]], "relaxed_in": "r²SCAN", "starting_structure": "a calculated one from the Alexandria database"}, "values": {"filled_shells": {"Y 4d": {"electrons_per_atom": 2.1, "centre_eV": null, "lower_mark_eV": null, "upper_mark_eV": -0.3}, "Pt 5d": {"electrons_per_atom": 8.8, "centre_eV": -3.76, "lower_mark_eV": -4.5, "upper_mark_eV": -3.4}, "Se 4p": {"electrons_per_atom": 4.7, "centre_eV": -4.76, "lower_mark_eV": -5.9, "upper_mark_eV": -3.6}}, "states_at_the_fermi_level_per_eV_per_atom": 0.26, "mean_states_per_eV_per_atom_in_ranges_from_the_fermi_level": {"−1.5 to 0 eV": 0.33, "−0.3 to 0 eV": 0.5, "0 to 0.3 eV": 0.26, "0 to 1.5 eV": 0.45}, "shares_at_the_fermi_level_percent": {"Y 4d": 76, "Se 4p": 7, "Pt 5d": 2, "the rest": 15}, "states_at_the_fermi_level_per_eV_per_atom_of_its_element": {"Y 4d": 0.39, "Pt 5d": 0.074, "Se 4p": 0.046}}, "ground_state": {"method": "r²SCAN", "program": "our DFT code", "energy_above_hull_meV_per_atom": 0, "magnetic_order": "none"}, "notes_on_the_results": {"notes": ["Part of Y 4d lies far down, among the s bands, which pull its lower mark down to −9.1 eV, and can pull its centre too, which comes out at −3.21 eV, so neither is given as a value.", "Within 1.5 eV of the Fermi level the density of states, per eV and atom and averaged over about 0.1 eV, is highest (0.88) at −0.35 eV. It stays above half of that from −0.78 to −0.12 eV. Unaveraged, it is under 0.002, as in a gap or a very light band, from about −3.18 to −0.88 eV."]}, "run_times": {"this_property": ["Our DFT code, r²SCAN single point with density of states (12 atoms, 6×6×6 k-mesh, 1,210-point k-mesh for the density of states): 62 s on 16 vCPUs (AMD EPYC)."]}}